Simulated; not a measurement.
{"formula": "HgAuSe", "space_group": "C2/m", "property": "spin–orbit splittings at the band edges", "method": {"name": "r²SCAN with spin–orbit coupling", "program": "dft", "known_error": "In our tests on 11 semiconductors with no atom heavier than tellurium, r²SCAN's split-off energies were typically 5% under the measured ones (in Carrier and Wei, arXiv:cond-mat/0403409), while its gaps are usually too narrow, and its spin splittings have had only one test against measurement (Sakano et al., arXiv:1205.3005)."}, "notes": ["The bands, and so the gap, were made self-consistent with spin–orbit coupling, with no atom moved.", "The crystal has an inversion, which with time reversal keeps every level twofold, so no band's spins are split.", "Coordinates of k are in the reciprocal axes of the conventional cell.", "The remaining notes are on the crystal's structure and ground state.", "The ground state's two gaps alone don't show whether spin–orbit coupling has inverted the bands.", "Without spin–orbit coupling, a narrow gap in r²SCAN+rVV10 of a compound of Sb, Te, Hg or Tl can be too wide as well as too narrow.", "With spin–orbit coupling a gap in r²SCAN+rVV10 is usually too narrow, unless the bands are inverted, so it needn't be nearer the real one than the gap without."], "caution": "Some of these results are doubtful; see the notes after them.", "values": {"r²SCAN_gap_without_the_coupling_eV": 0.36, "r²SCAN_gap_with_the_coupling_eV": 0.22, "valence_top_at": "Γ", "conduction_bottom_at": "zone-boundary point k = (1, 0, −0.5)", "valence_spin_splitting_meV": 0, "valence_spin_splitting_coefficient_α_eV_Å": 0, "conduction_spin_splitting_meV": 0, "conduction_spin_splitting_coefficient_α_eV_Å": 0}, "structure": {"cell": {"a": 6.383, "b": 6.246, "c": 8.072, "beta": 111.84}, "sites": [["Hg", "4i", 0.111, 0, 0.3926], ["Au", "4e", 0.25, 0.25, 0], ["Se", "4i", 0.4081, 0, 0.2479]], "relaxed_in": "r²SCAN+rVV10", "starting_structure": "a calculated one from the Alexandria database"}, "ground_state": {"method": "r²SCAN+rVV10", "program": "dft", "energy_above_hull_meV_per_atom": 63, "magnetic_order": "none"}, "notes_on_the_results": {"notes": ["In so narrow a gap the coupling may have inverted the bands, which this calculation doesn't check.", "Without the coupling, neither edge is a threefold level that lies clear of the other bands, so no split-off energy is given.", "The remaining notes are on the crystal's structure and ground state.", "The crystal's relaxation began in space group P-1 with 6 atoms in the primitive cell, and ended within 0.03 Å of the higher symmetry of space group C2/m."]}, "run_times": {"this_property": ["r²SCAN single point, 2 runs (6 atoms): 10 s (72 k-points) and 28 s (280 k-points) on 4 vCPUs (Intel Xeon).", "r²SCAN single point with band energies (6 atoms, 180 k-points, bands at 454 k-points): 16 s on 16 vCPUs (Intel Xeon).", "r²SCAN single point with band energies, 2 runs (6 atoms, 180 k-points): 26 s (bands at 29 k-points) and 28 s (bands at 15 k-points) on 4 vCPUs (Intel Xeon).", "r²SCAN+SOC single point with band energies (6 atoms, 120 k-points, with a search for the band edges over many further k-points): 23 s on 16 vCPUs (Intel Xeon).", "Together these used 17 vCPU-minutes."]}}